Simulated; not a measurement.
{"formula": "La2Ag4Ga3Sn", "space_group": "P-4m2", "property": "Bader charges", "method": {"name": "r²SCAN, with Bader's analysis of the density", "program": "our DFT code", "known_error": "In our tests on over 100 crystals, our DFT code's and VASP's mean charges of an element differed by 0.01 e in the median, and by about 0.3 e at most, in perchlorates, where our DFT code's match a calculation with all the electrons."}, "notes": ["Sites are numbered by element in the order of the structure's list, and are given only where an element's atoms differ by 0.05 e or more.", "A Bader charge is not an oxidation state: in a salt it's usually smaller, and in an alloy it also counts how the atoms share the space.", "Our own script averages the atoms' charges, and gives any maximum of the density on a bond between two like atoms of a non-metal or metalloid to those atoms.", "Electrons between the atoms, as in an electride, count as an atom's unless the density has a maximum there.", "The values leave out spin–orbit coupling."], "structure": {"cell": {"a": 4.455, "c": 11.072}, "sites": [["La", "2g", 0, 0.5, 0.24], ["Ag", "1a", 0, 0, 0], ["Ag", "1b", 0.5, 0.5, 0], ["Ag", "2g", 0, 0.5, 0.6442], ["Ga", "1c", 0.5, 0.5, 0.5], ["Ga", "2g", 0, 0.5, 0.873], ["Sn", "1d", 0, 0, 0.5]], "relaxed_in": "r²SCAN", "starting_structure": "a calculated one from the Alexandria database"}, "values": {"mean_charges_e": {"La": 1.57, "Ag": -0.67, "Ga": -0.13, "Sn": -0.07}, "charges_of_unlike_sites_e": {"Ag1": -0.58, "Ag2": -0.57, "Ag3": -0.76, "Ga1": -0.08, "Ga2": -0.16}, "mean_basin_volumes_Å3": {"La": 23.8, "Ag": 22.4, "Ga": 19.2, "Sn": 24.6}}, "ground_state": {"method": "r²SCAN", "program": "our DFT code", "energy_above_hull_meV_per_atom": 85, "magnetic_order": "none"}, "run_times": {"this_property": ["Our DFT code, r²SCAN single point with Bader charges (10 atoms, 384 k-points): 81 s on 4 vCPUs (Intel Xeon)."]}}